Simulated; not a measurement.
{"series": "Selective deposition: a molecule's loss from a layer of SiMe₂(NMe₂)₂ [bis(dimethylamino)dimethylsilane] on amorphous MoO₃ with 4.1 OH per nm² (a model of molybdenum's native oxide), by each co-reactant", "what_changes": "the co-reactant", "about": "These values are gathered from the members' own records, and the series may have further members that aren't given here. A pair of members is compared in the methods that have both. The methods disagree on it if two put it in opposite orders, each by more than any stated margin, and it's otherwise too close to tell if one is within that margin. Signs are counted likewise. A percentage is null where the mean size is within the margin. Agreement between methods doesn't show that they're right.", "quantities": [{"quantity": "the energy of the fastest reaction's top, from the reactants, in eV", "methods_and_checks": ["Each member is the first loss from one small, full layer, of a molecule from its better-held half (or of the nearest pairs, for a disulfide). A molecule's going back as it came is left out of the losses by heat. Which sorts were searched depends on what lies near those molecules, such as a proton of the face's, so a difference between members may be their packings' doing. A lower path, or another reaction altogether, may exist. Plane-wave PAW DFT on slabs in the DFT code. Learned potentials proposed the structures, r²SCAN+rVV10 converged them, and any other method is a single point on those. Energies have no zero-point terms. The fastest of the searched reactions is taken for each member, by transition-state theory at 250 °C and 10 Pa, so its sort can change along the series. No rate can exceed the gas's collisions with a site. A star marks what is bound to the surface, and an amorphous face is one small patch, whose sites may not be typical. A product can fall back until its by-product leaves, or until a further step uses it up, which is assumed to take a second. An H atom that splits off an arriving molecule on a metal is assumed not to return. This method's transition states missed our check against measurements: r²SCAN+rVV10 put 18 of 19, mostly of small molecules on silicon and metals, lower against the gas than experiments do, and was off by 0.38 eV on average (76% of their mean size, or 3.7 decades in a rate at 250 °C), and rev-vdW-DF2 by 0.30 eV (59%). A second check judged r²SCAN+rVV10's mean errors by pass marks that we fixed beforehand. Its measurements are mostly of small molecules, and its desorptions mostly of weakly bound ones, near 200 K. The 55 free-energy barriers to desorption from metals were 22% off, mostly too high, which passes, but is no better than guessing one value for all (rev-vdW-DF2 was 30% off, mostly too low, and misses). Without Au and Ag r²SCAN+rVV10's error is 32%, which would miss. The 31 on bare oxides and graphite were 18% off, which passes (rev-vdW-DF2 was 29% off, and misses). The 20 prefactors of desorption were 1.5 decades off, mostly too high, which only just passes, but is no better than guessing one value for all. The 16 free-energy barriers to a first reaction on metals were 26% off, mostly too low, which misses (rev-vdW-DF2 was 26% off, mostly too low, and misses). The 14 free-energy barriers to a layer's decomposition on metals were 51% off, mostly too high, which misses, and is no better than guessing one value for all (rev-vdW-DF2 was 50% off, and misses). The worst was four times too high, in a perfect layer that left its fragments no free site, and 3 more layers gave no value. The 10 chances that a precursor reacts at a collision were 4.2 decades off, too high in 8, which misses, and is no better than guessing one value for all (rev-vdW-DF2 was 4.0 decades off, too high in 8, and misses). About half of those references are our estimates from the dose that saturates a face, whereas the calculation is for its best site. The 12 chances that H₂ or CH₄ reacts at a collision with a metal were 1.6 decades off, too high in 12, which passes (rev-vdW-DF2 was 1.0 decades off, too high in 10, and passes). The 43 full layers' densities were 27% off, which misses. On metals the outcome was right for 42 of 43 molecules that react on heating, and 18 of 27 that leave whole, which misses. Another 5 of its slowest cases hadn't ended. No rate was checked for a precursor of Mo, Ru or Hf, on a native oxide, or for any precursor on a layer. These are calculated steps on ideal slabs, and no forecast of whether or where a film grows, even where the methods agree. A rule that we built on such steps called 22 of 50 published cases of selective deposition rightly (44%), where always saying “no selectivity” gets 25."], "members": [{"member": "H₂ [hydrogen]", "note": "C₄H₁₂NSi* + H₂ → C₄H₁₃NSi + H*. Its top is no saddle, but a structure on the way that stands in for one, so it's rough. An estimate of a top's vibrations is raised by 0.15 eV at 500 K, which is the median excess of the calculated ones in like losses. In r²SCAN+rVV10 its products lie 0.28 eV above that top, which can matter more to its rate. D3's coefficients for Mo switch near these structures, by a step of about 0.17 eV for each such atom, so HSE06-D3(BJ)'s values are less sure. The layer is crowded, in that its weakest molecule gains 0.3 eV less than a lone one in r²SCAN+rVV10. Any one molecule's loss can relieve that, so a fast loss may only thin the layer.", "r²SCAN+rVV10": 1.55, "rev-vdW-DF2": 1.55, "optB88-vdW": 1.57, "HSE06-D3(BJ)": 1.67}, {"member": "H₂O [water]", "note": "C₄H₁₂NSi* + H₂O → C₄H₁₃NOSi + H*. Its top is no saddle, but a structure on the way that stands in for one, so it's rough. An estimate of a top's vibrations is raised by 0.18 eV at 500 K, which is the median excess of the calculated ones in like losses. In r²SCAN+rVV10 its products lie 1.05 eV above that top, which can matter more to its rate. D3's coefficients for Mo switch near these structures, by a step of about 0.17 eV for each such atom, so HSE06-D3(BJ)'s values are less sure. The layer is crowded, in that its weakest molecule gains 0.3 eV less than a lone one in r²SCAN+rVV10. Any one molecule's loss can relieve that, so a fast loss may only thin the layer.", "r²SCAN+rVV10": -0.17, "rev-vdW-DF2": -0.13, "optB88-vdW": -0.16, "HSE06-D3(BJ)": -0.07}], "agreement": {"margin": 0.03, "all methods": {"on_each_member's_sign": {"agree": 2, "disagree": 0}, "on_each_pair's_order": {"agree": 1, "disagree": 0}}, "rev-vdW-DF2 against r²SCAN+rVV10": {"on_each_member's_sign": {"agree": 2, "disagree": 0}, "on_each_pair's_order": {"agree": 1, "disagree": 0}, "mean_difference": 0.02, "mean_absolute_difference_as_percent_of_the_mean_size": 2.3, "mean_absolute_difference_in_changes_between_members_as_percent_of_their_mean_size": 2.3}, "optB88-vdW against r²SCAN+rVV10": {"on_each_member's_sign": {"agree": 2, "disagree": 0}, "on_each_pair's_order": {"agree": 1, "disagree": 0}, "mean_difference": 0.015, "mean_absolute_difference_as_percent_of_the_mean_size": 1.7, "mean_absolute_difference_in_changes_between_members_as_percent_of_their_mean_size": 0.6}, "HSE06-D3(BJ) against r²SCAN+rVV10": {"on_each_member's_sign": {"agree": 2, "disagree": 0}, "on_each_pair's_order": {"agree": 1, "disagree": 0}, "mean_difference": 0.11, "mean_absolute_difference_as_percent_of_the_mean_size": 12.8, "mean_absolute_difference_in_changes_between_members_as_percent_of_their_mean_size": 1.2}}}, {"quantity": "the fastest reaction's barrier from the bound molecule, in eV", "methods_and_checks": ["Each member is the first loss from one small, full layer, of a molecule from its better-held half (or of the nearest pairs, for a disulfide). A molecule's going back as it came is left out of the losses by heat. Which sorts were searched depends on what lies near those molecules, such as a proton of the face's, so a difference between members may be their packings' doing. A lower path, or another reaction altogether, may exist. Plane-wave PAW DFT on slabs in the DFT code. Learned potentials proposed the structures, r²SCAN+rVV10 converged them, and any other method is a single point on those. Energies have no zero-point terms. The fastest of the searched reactions is taken for each member, by transition-state theory at 250 °C and 10 Pa, so its sort can change along the series. No rate can exceed the gas's collisions with a site. A star marks what is bound to the surface, and an amorphous face is one small patch, whose sites may not be typical. A product can fall back until its by-product leaves, or until a further step uses it up, which is assumed to take a second. An H atom that splits off an arriving molecule on a metal is assumed not to return. This method's transition states missed our check against measurements: r²SCAN+rVV10 put 18 of 19, mostly of small molecules on silicon and metals, lower against the gas than experiments do, and was off by 0.38 eV on average (76% of their mean size, or 3.7 decades in a rate at 250 °C), and rev-vdW-DF2 by 0.30 eV (59%). A second check judged r²SCAN+rVV10's mean errors by pass marks that we fixed beforehand. Its measurements are mostly of small molecules, and its desorptions mostly of weakly bound ones, near 200 K. The 55 free-energy barriers to desorption from metals were 22% off, mostly too high, which passes, but is no better than guessing one value for all (rev-vdW-DF2 was 30% off, mostly too low, and misses). Without Au and Ag r²SCAN+rVV10's error is 32%, which would miss. The 31 on bare oxides and graphite were 18% off, which passes (rev-vdW-DF2 was 29% off, and misses). The 20 prefactors of desorption were 1.5 decades off, mostly too high, which only just passes, but is no better than guessing one value for all. The 16 free-energy barriers to a first reaction on metals were 26% off, mostly too low, which misses (rev-vdW-DF2 was 26% off, mostly too low, and misses). The 14 free-energy barriers to a layer's decomposition on metals were 51% off, mostly too high, which misses, and is no better than guessing one value for all (rev-vdW-DF2 was 50% off, and misses). The worst was four times too high, in a perfect layer that left its fragments no free site, and 3 more layers gave no value. The 10 chances that a precursor reacts at a collision were 4.2 decades off, too high in 8, which misses, and is no better than guessing one value for all (rev-vdW-DF2 was 4.0 decades off, too high in 8, and misses). About half of those references are our estimates from the dose that saturates a face, whereas the calculation is for its best site. The 12 chances that H₂ or CH₄ reacts at a collision with a metal were 1.6 decades off, too high in 12, which passes (rev-vdW-DF2 was 1.0 decades off, too high in 10, and passes). The 43 full layers' densities were 27% off, which misses. On metals the outcome was right for 42 of 43 molecules that react on heating, and 18 of 27 that leave whole, which misses. Another 5 of its slowest cases hadn't ended. No rate was checked for a precursor of Mo, Ru or Hf, on a native oxide, or for any precursor on a layer. These are calculated steps on ideal slabs, and no forecast of whether or where a film grows, even where the methods agree. A rule that we built on such steps called 22 of 50 published cases of selective deposition rightly (44%), where always saying “no selectivity” gets 25."], "members": [{"member": "H₂ [hydrogen]", "note": "C₄H₁₂NSi* + H₂ → C₄H₁₃NSi + H*. Its top is no saddle, but a structure on the way that stands in for one, so it's rough. An estimate of a top's vibrations is raised by 0.15 eV at 500 K, which is the median excess of the calculated ones in like losses. In r²SCAN+rVV10 its products lie 0.28 eV above that top, which can matter more to its rate. D3's coefficients for Mo switch near these structures, by a step of about 0.17 eV for each such atom, so HSE06-D3(BJ)'s values are less sure. The layer is crowded, in that its weakest molecule gains 0.3 eV less than a lone one in r²SCAN+rVV10. Any one molecule's loss can relieve that, so a fast loss may only thin the layer.", "r²SCAN+rVV10": 1.69, "rev-vdW-DF2": 1.68, "optB88-vdW": 1.75, "HSE06-D3(BJ)": 1.82}, {"member": "H₂O [water]", "note": "C₄H₁₂NSi* + H₂O → C₄H₁₃NOSi + H*. Its top is no saddle, but a structure on the way that stands in for one, so it's rough. An estimate of a top's vibrations is raised by 0.18 eV at 500 K, which is the median excess of the calculated ones in like losses. In r²SCAN+rVV10 its products lie 1.05 eV above that top, which can matter more to its rate. D3's coefficients for Mo switch near these structures, by a step of about 0.17 eV for each such atom, so HSE06-D3(BJ)'s values are less sure. The layer is crowded, in that its weakest molecule gains 0.3 eV less than a lone one in r²SCAN+rVV10. Any one molecule's loss can relieve that, so a fast loss may only thin the layer.", "r²SCAN+rVV10": 0.73, "rev-vdW-DF2": 0.62, "optB88-vdW": 0.68, "HSE06-D3(BJ)": 0.75}], "agreement": {"margin": 0.03, "all methods": {"on_each_member's_sign": {"agree": 2, "disagree": 0}, "on_each_pair's_order": {"agree": 1, "disagree": 0}}, "rev-vdW-DF2 against r²SCAN+rVV10": {"on_each_member's_sign": {"agree": 2, "disagree": 0}, "on_each_pair's_order": {"agree": 1, "disagree": 0}, "mean_difference": -0.06, "mean_absolute_difference_as_percent_of_the_mean_size": 5.0, "mean_absolute_difference_in_changes_between_members_as_percent_of_their_mean_size": 10.4}, "optB88-vdW against r²SCAN+rVV10": {"on_each_member's_sign": {"agree": 2, "disagree": 0}, "on_each_pair's_order": {"agree": 1, "disagree": 0}, "mean_difference": 0.005, "mean_absolute_difference_as_percent_of_the_mean_size": 4.5, "mean_absolute_difference_in_changes_between_members_as_percent_of_their_mean_size": 11.5}, "HSE06-D3(BJ) against r²SCAN+rVV10": {"on_each_member's_sign": {"agree": 2, "disagree": 0}, "on_each_pair's_order": {"agree": 1, "disagree": 0}, "mean_difference": 0.075, "mean_absolute_difference_as_percent_of_the_mean_size": 6.2, "mean_absolute_difference_in_changes_between_members_as_percent_of_their_mean_size": 11.5}}}, {"quantity": "the fastest reaction's effective free-energy barrier G at 250 °C and 10 Pa, in eV, such that its rate for a site is (kT/h) exp(−G/kT)", "methods_and_checks": ["Each member is the first loss from one small, full layer, of a molecule from its better-held half (or of the nearest pairs, for a disulfide). A molecule's going back as it came is left out of the losses by heat. Which sorts were searched depends on what lies near those molecules, such as a proton of the face's, so a difference between members may be their packings' doing. A lower path, or another reaction altogether, may exist. Plane-wave PAW DFT on slabs in the DFT code. Learned potentials proposed the structures, r²SCAN+rVV10 converged them, and any other method is a single point on those. Energies have no zero-point terms. The fastest of the searched reactions is taken for each member, by transition-state theory at 250 °C and 10 Pa, so its sort can change along the series. No rate can exceed the gas's collisions with a site. A star marks what is bound to the surface, and an amorphous face is one small patch, whose sites may not be typical. A product can fall back until its by-product leaves, or until a further step uses it up, which is assumed to take a second. An H atom that splits off an arriving molecule on a metal is assumed not to return. This method's transition states missed our check against measurements: r²SCAN+rVV10 put 18 of 19, mostly of small molecules on silicon and metals, lower against the gas than experiments do, and was off by 0.38 eV on average (76% of their mean size, or 3.7 decades in a rate at 250 °C), and rev-vdW-DF2 by 0.30 eV (59%). A second check judged r²SCAN+rVV10's mean errors by pass marks that we fixed beforehand. Its measurements are mostly of small molecules, and its desorptions mostly of weakly bound ones, near 200 K. The 55 free-energy barriers to desorption from metals were 22% off, mostly too high, which passes, but is no better than guessing one value for all (rev-vdW-DF2 was 30% off, mostly too low, and misses). Without Au and Ag r²SCAN+rVV10's error is 32%, which would miss. The 31 on bare oxides and graphite were 18% off, which passes (rev-vdW-DF2 was 29% off, and misses). The 20 prefactors of desorption were 1.5 decades off, mostly too high, which only just passes, but is no better than guessing one value for all. The 16 free-energy barriers to a first reaction on metals were 26% off, mostly too low, which misses (rev-vdW-DF2 was 26% off, mostly too low, and misses). The 14 free-energy barriers to a layer's decomposition on metals were 51% off, mostly too high, which misses, and is no better than guessing one value for all (rev-vdW-DF2 was 50% off, and misses). The worst was four times too high, in a perfect layer that left its fragments no free site, and 3 more layers gave no value. The 10 chances that a precursor reacts at a collision were 4.2 decades off, too high in 8, which misses, and is no better than guessing one value for all (rev-vdW-DF2 was 4.0 decades off, too high in 8, and misses). About half of those references are our estimates from the dose that saturates a face, whereas the calculation is for its best site. The 12 chances that H₂ or CH₄ reacts at a collision with a metal were 1.6 decades off, too high in 12, which passes (rev-vdW-DF2 was 1.0 decades off, too high in 10, and passes). The 43 full layers' densities were 27% off, which misses. On metals the outcome was right for 42 of 43 molecules that react on heating, and 18 of 27 that leave whole, which misses. Another 5 of its slowest cases hadn't ended. No rate was checked for a precursor of Mo, Ru or Hf, on a native oxide, or for any precursor on a layer. These are calculated steps on ideal slabs, and no forecast of whether or where a film grows, even where the methods agree. A rule that we built on such steps called 22 of 50 published cases of selective deposition rightly (44%), where always saying “no selectivity” gets 25."], "members": [{"member": "H₂ [hydrogen]", "note": "C₄H₁₂NSi* + H₂ → C₄H₁₃NSi + H*. Its top is no saddle, but a structure on the way that stands in for one, so it's rough. An estimate of a top's vibrations is raised by 0.15 eV at 500 K, which is the median excess of the calculated ones in like losses. In r²SCAN+rVV10 its products lie 0.28 eV above that top, which can matter more to its rate. In r²SCAN+rVV10 that rate is 10^-13.9 s⁻¹. D3's coefficients for Mo switch near these structures, by a step of about 0.17 eV for each such atom, so HSE06-D3(BJ)'s values are less sure. The layer is crowded, in that its weakest molecule gains 0.3 eV less than a lone one in r²SCAN+rVV10. Any one molecule's loss can relieve that, so a fast loss may only thin the layer.", "r²SCAN+rVV10": 2.8, "rev-vdW-DF2": 2.8, "optB88-vdW": 2.81, "HSE06-D3(BJ)": 2.91}, {"member": "H₂O [water]", "note": "C₄H₁₂NSi* + H₂O → C₄H₁₃NOSi + H*. Its top is no saddle, but a structure on the way that stands in for one, so it's rough. An estimate of a top's vibrations is raised by 0.18 eV at 500 K, which is the median excess of the calculated ones in like losses. In r²SCAN+rVV10 its products lie 1.05 eV above that top, which can matter more to its rate. In r²SCAN+rVV10 that rate is 10^-1.3 s⁻¹. D3's coefficients for Mo switch near these structures, by a step of about 0.17 eV for each such atom, so HSE06-D3(BJ)'s values are less sure. The layer is crowded, in that its weakest molecule gains 0.3 eV less than a lone one in r²SCAN+rVV10. Any one molecule's loss can relieve that, so a fast loss may only thin the layer.", "r²SCAN+rVV10": 1.49, "rev-vdW-DF2": 1.44, "optB88-vdW": 1.69, "HSE06-D3(BJ)": 1.63}], "agreement": {"margin": 0.05, "all methods": {"on_each_member's_sign": {"agree": 2, "disagree": 0}, "on_each_pair's_order": {"agree": 1, "disagree": 0}}, "rev-vdW-DF2 against r²SCAN+rVV10": {"on_each_member's_sign": {"agree": 2, "disagree": 0}, "on_each_pair's_order": {"agree": 1, "disagree": 0}, "mean_difference": -0.025, "mean_absolute_difference_as_percent_of_the_mean_size": 1.2, "mean_absolute_difference_in_changes_between_members_as_percent_of_their_mean_size": 3.8}, "optB88-vdW against r²SCAN+rVV10": {"on_each_member's_sign": {"agree": 2, "disagree": 0}, "on_each_pair's_order": {"agree": 1, "disagree": 0}, "mean_difference": 0.105, "mean_absolute_difference_as_percent_of_the_mean_size": 4.9, "mean_absolute_difference_in_changes_between_members_as_percent_of_their_mean_size": 14.5}, "HSE06-D3(BJ) against r²SCAN+rVV10": {"on_each_member's_sign": {"agree": 2, "disagree": 0}, "on_each_pair's_order": {"agree": 1, "disagree": 0}, "mean_difference": 0.125, "mean_absolute_difference_as_percent_of_the_mean_size": 5.8, "mean_absolute_difference_in_changes_between_members_as_percent_of_their_mean_size": 2.3}}}]}